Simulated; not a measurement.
{"material": "amorphous SiO₂/largely crystalline HfO₂ with an oxide layer of 75% Ba and 25% Ag", "family": "dipole layers between amorphous silica and largely crystalline hafnia", "design": {"dopant": "Ba", "codopant": "Ag", "share": 25}, "added_cations_1e14_per_cm2": {"Ag": 1.81, "Ba": 5.44}, "method": "Learned potentials made this structure. NEP89 quenched the two films, and PET-MAD relaxed them, and then, with every mass set to 25 u, melted the middle of the stack at 5000 K, held it at 3200 K for 4.5 ps, cooled it to 1400 K in 9 ps and then to 100 K, and relaxed it. r²SCAN at 500 eV (PAW, Γ point, dipole correction) then relaxed it for up to 12 steps, towards 0.12 eV/Å. Atoms tagged 0 stayed where the potentials put them, and those tagged 2 moved as one body. The undoped stacks' and crystalline oxides' values were calculated beforehand in the DFT code, with the same PAW files. A threshold shift is the vacuum step of a blank, which is the same stack with a layer of HfO₂, less this stack's.", "check_against_measurements": "This method missed its check: for six elements, differences between mean shifts were 0.32 V off, where 0.25 was allowed and predicting no change gives 0.44. That supports a large change's direction, and not its size. The other quantities are unchecked. No measured shift was compared for Ag. No measured shift was compared for Ba.", "limits": "There is no silicon channel, gate metal or fixed charge, and the layer was put at the interface by hand. The potentials have no explicit long-range electrostatics. PET-MAD's energies favour large dipoles more than r²SCAN's do, so it probably exaggerates differences between layers. The slab's free faces can set its gap. The melt's height is fixed by an assumed volume for each oxide, which the added thickness mostly repeats.", "note": "This is one small glass. Its step scatters from glass to glass by 0.6 to 1.2 V, depending on the layer, so only the mean of many is a prediction. A state's shares are as the DFT code divides it among the atoms, and another division would give other shares.", "zero_of_the_shifts": "The blank only adds HfO₂ to HfO₂, which should shift nothing, yet its vacuum step lies 0.26 ± 0.05 V from that of the stack with no layer, for an unknown cause. So the zero of these shifts is unsure by about that much, and those from the blank were mostly more negative than the measured ones.", "threshold_shift_of_all_cells_V": {"mean": -1.365, "standard_error": 0.095, "cells": 126, "mean_from_the_stack_with_no_layer": -1.102}, "r2SCAN": {"vacuum_step_hafnia_less_silica_eV": -0.364, "slab_gap_eV": 3.53, "highest_filled_state_shares": {"O": 0.41, "Si": 0.01, "Hf": 0.01, "Ba": 0.01, "Ag": 0.56}, "lowest_empty_state_shares": {"O": 0.5, "Si": 0.05, "Hf": 0.05, "Ba": 0.07, "Ag": 0.33}, "threshold_shift_V": -1.296, "largest_force_left_eV_per_angstrom": 0.068, "dopants": {"Ag": {"effective_coordination_number": 2.4, "oxygen_bond_angstrom": 2.194, "share_of_its_oxygens_on_Si": 0.5, "share_of_its_oxygens_on_Hf": 0.5}, "Ba": {"effective_coordination_number": 5.76, "oxygen_bond_angstrom": 2.711, "share_of_its_oxygens_on_Si": 0.66, "share_of_its_oxygens_on_Hf": 0.45}}, "Si_O_Si_bridges": 42, "oxygens_on_one_Si": 12, "O_O_bonds": 0}, "structure_from_the_learned_potentials": {"cell_angstrom": [10.5, 10.5, 29.0], "elements": "O O O O O O Si O O O O Si O Si O O O O O O Si Si O O O Si O O Si Si O O Si O O O Si Si O O O Si O Si O Si O O O O O Si Si Si O O Si Si O Si O Si O Si O O O Si O O O Si O Hf Hf O O Hf O Hf Hf O O Hf O O Hf O O O O O Hf Hf Hf O O O O O O Hf O Hf O O O Hf O Hf O Hf Hf Hf O O Hf O O O O O O Hf O O O O O O O O Hf O O O Hf Hf O O Hf Hf O O Ba Ag O O O Ba Ba O Ag Ba O O Ba O Ba", "tags": "011100101001001010101011100101000010110010110100011001110010010011011101122211221122222221111111222122221222111221111121211112221121122121222111111111111111111", "positions_angstrom": [[5.513, 0.102, 5.382], [9.493, 0.836, 9.643], [0.14, 6.249, 12.066], [6.055, 7.144, 10.27], [1.048, 9.253, 6.145], [4.401, 6.578, 8.27], [4.308, 3.321, 9.507], [0.268, 1.223, 5.34], [7.251, 4.568, 18.108], [9.171, 1.807, 7.327], [7.974, 6.078, 5.212], [9.12, 7.886, 15.094], [6.774, 4.021, 6.191], [9.333, 6.546, 7.954], [5.189, 9.151, 15.017], [2.059, 8.61, 8.459], [8.104, 6.868, 11.805], [5.366, 3.629, 8.272], [9.406, 6.477, 9.582], [2.837, 3.448, 8.832], [5.014, 7.767, 9.21], [8.251, 4.642, 5.991], [4.277, 4.341, 10.762], [8.945, 4.399, 11.284], [4.097, 4.022, 13.634], [6.03, 10.327, 8.396], [4.247, 4.987, 6.228], [6.432, 0.067, 9.92], [10.263, 1.562, 8.479], [2.372, 8.888, 10.029], [8.074, 7.434, 7.399], [4.642, 2.486, 5.973], [9.298, 1.867, 5.707], [9.106, 3.44, 5.269], [6.997, 1.674, 11.807], [2.879, 0.58, 5.881], [5.954, 7.838, 14.51], [1.612, 6.133, 11.377], [4.71, 0.629, 7.855], [7.489, 8.835, 5.286], [4.812, 0.175, 12.177], [4.408, 0.924, 6.265], [1.735, 7.619, 10.793], [1.506, 0.922, 11.967], [7.22, 0.104, 7.342], [4.264, 4.893, 12.287], [5.75, 8.758, 8.159], [9.016, 5.047, 7.38], [2.831, 7.26, 6.325], [1.873, 2.322, 11.089], [1.822, 10.192, 10.808], [1.318, 0.357, 6.261], [1.547, 7.996, 7.051], [1.574, 3.368, 9.883], [2.966, 5.942, 12.276], [1.449, 4.904, 10.368], [7.268, 7.373, 5.966], [4.265, 6.544, 6.648], [7.467, 7.663, 15.072], [5.257, 3.793, 6.66], [1.049, 0.831, 7.798], [6.483, 6.86, 11.804], [5.643, 7.14, 6.006], [7.098, 10.354, 5.73], [2.31, 0.62, 13.337], [3.981, 8.659, 10.085], [0.276, 7.023, 7.334], [5.703, 0.962, 11.178], [5.766, 5.523, 12.336], [0.256, 3.036, 9.012], [8.124, 0.929, 5.068], [9.29, 5.935, 11.168], [3.75, 2.761, 19.144], [0.441, 1.991, 23.501], [0.442, 7.246, 23.499], [5.694, 3.144, 23.922], [5.168, 3.391, 16.276], [3.956, 4.875, 15.532], [9.195, 8.395, 23.924], [9.192, 9.831, 22.395], [0.198, 1.047, 19.837], [9.239, 9.916, 20.32], [2.187, 8.393, 23.925], [7.441, 7.247, 23.504], [7.441, 0.741, 21.914], [3.941, 0.741, 21.912], [2.192, 4.58, 22.402], [5.692, 8.395, 23.932], [9.192, 5.953, 23.872], [2.0, 9.223, 16.275], [6.031, 1.762, 18.923], [0.714, 7.943, 19.122], [2.14, 9.25, 18.212], [9.399, 8.87, 18.455], [2.257, 3.89, 18.377], [3.785, 10.47, 18.036], [7.445, 3.468, 22.108], [3.942, 5.993, 21.917], [0.445, 5.984, 21.92], [2.342, 3.741, 16.371], [0.443, 3.458, 22.11], [3.941, 7.244, 23.504], [5.689, 0.703, 23.869], [2.191, 9.828, 22.394], [5.057, 6.548, 15.029], [0.442, 8.708, 22.101], [2.194, 5.951, 23.874], [5.693, 4.584, 22.398], [4.078, 5.166, 17.979], [4.104, 0.846, 19.742], [5.968, 7.074, 19.552], [5.691, 9.832, 22.4], [9.195, 4.582, 22.401], [7.445, 5.711, 19.75], [0.312, 10.4, 18.172], [8.844, 7.02, 19.078], [0.625, 5.053, 15.827], [2.253, 5.932, 15.09], [2.19, 3.14, 23.93], [9.828, 6.419, 15.187], [3.942, 3.466, 22.113], [9.251, 4.843, 20.332], [2.168, 5.165, 20.1], [4.162, 6.254, 19.757], [5.64, 4.619, 20.232], [9.191, 0.701, 23.868], [3.943, 8.715, 22.115], [0.441, 0.734, 21.916], [8.952, 1.948, 19.683], [7.705, 9.938, 18.234], [7.441, 5.994, 21.92], [10.15, 3.383, 15.282], [5.514, 3.556, 18.232], [9.192, 3.143, 23.927], [5.69, 5.953, 23.872], [3.399, 7.782, 18.838], [7.442, 1.997, 23.497], [0.243, 6.092, 19.699], [7.441, 8.715, 22.113], [2.19, 0.698, 23.866], [3.941, 1.993, 23.498], [7.478, 0.655, 19.773], [2.217, 10.408, 20.173], [1.063, 2.529, 18.962], [8.731, 9.946, 11.687], [9.641, 3.332, 13.126], [9.417, 8.622, 16.511], [4.867, 1.991, 10.181], [5.651, 10.126, 20.315], [2.652, 8.321, 14.074], [4.598, 1.218, 14.404], [9.659, 8.882, 13.955], [8.576, 3.826, 16.646], [7.805, 2.919, 9.724], [6.038, 7.986, 12.862], [0.636, 5.244, 17.874], [0.246, 0.508, 15.311], [10.47, 1.048, 12.442], [5.623, 8.69, 17.582]]}, "structure_after_r2SCAN": {"cell_angstrom": [10.5, 10.5, 29.0], "elements": "O O O O O O Si O O O O Si O Si O O O O O O Si Si O O O Si O O Si Si O O Si O O O Si Si O O O Si O Si O Si O O O O O Si Si Si O O Si Si O Si O Si O Si O O O Si O O O Si O Hf Hf O O Hf O Hf Hf O O Hf O O Hf O O O O O Hf Hf Hf O O O O O O Hf O Hf O O O Hf O Hf O Hf Hf Hf O O Hf O O O O O O Hf O O O O O O O O Hf O O O Hf Hf O O Hf Hf O O Ba Ag O O O Ba Ba O Ag Ba O O Ba O Ba", "tags": "011100101001001010101011100101000010110010110100011001110010010011011101122211221122222221111111222122221222111221111121211112221121122121222111111111111111111", "positions_angstrom": [[5.513, 0.102, 5.382], [9.482, 0.818, 9.615], [0.169, 6.183, 12.016], [6.128, 7.186, 10.193], [1.048, 9.253, 6.145], [4.401, 6.578, 8.27], [4.302, 3.331, 9.503], [0.268, 1.223, 5.34], [7.546, 5.203, 17.792], [9.171, 1.807, 7.327], [7.974, 6.078, 5.212], [9.372, 8.228, 14.882], [6.774, 4.021, 6.191], [9.333, 6.546, 7.954], [5.498, 9.599, 14.802], [2.059, 8.61, 8.459], [8.168, 6.921, 11.782], [5.366, 3.629, 8.272], [9.423, 6.527, 9.566], [2.837, 3.448, 8.832], [5.007, 7.772, 9.202], [8.251, 4.642, 5.991], [4.399, 4.422, 10.683], [8.903, 4.43, 11.187], [4.113, 4.252, 13.536], [6.03, 10.327, 8.396], [4.247, 4.987, 6.228], [6.381, 0.086, 9.93], [10.263, 1.562, 8.479], [2.356, 8.986, 10.01], [8.074, 7.434, 7.399], [4.642, 2.486, 5.973], [9.298, 1.867, 5.707], [9.106, 3.44, 5.269], [6.883, 1.662, 11.862], [2.879, 0.58, 5.881], [6.185, 8.24, 14.33], [1.603, 6.266, 11.26], [4.71, 0.629, 7.855], [7.489, 8.835, 5.286], [4.675, 0.162, 12.172], [4.408, 0.924, 6.265], [1.588, 7.822, 10.834], [1.506, 1.125, 11.851], [7.22, 0.104, 7.342], [4.297, 5.056, 12.166], [5.75, 8.758, 8.159], [9.016, 5.047, 7.38], [2.831, 7.26, 6.325], [1.858, 2.563, 11.072], [1.899, 10.374, 10.714], [1.318, 0.357, 6.261], [1.547, 7.996, 7.051], [1.541, 3.519, 9.81], [3.02, 6.1, 12.037], [1.463, 5.109, 10.137], [7.268, 7.373, 5.966], [4.265, 6.544, 6.648], [7.717, 8.085, 14.827], [5.257, 3.793, 6.66], [1.049, 0.831, 7.798], [6.555, 7.0, 11.737], [5.643, 7.14, 6.006], [7.098, 10.354, 5.73], [2.313, 0.928, 13.222], [3.949, 8.62, 10.1], [0.276, 7.023, 7.334], [5.607, 0.942, 11.205], [5.769, 5.731, 12.306], [0.236, 3.058, 8.984], [8.124, 0.929, 5.068], [9.303, 5.952, 11.125], [4.092, 3.395, 18.895], [0.742, 2.665, 23.173], [0.743, 7.92, 23.172], [5.995, 3.818, 23.595], [5.432, 3.879, 16.029], [4.165, 5.336, 15.353], [9.496, 9.07, 23.596], [9.493, 10.505, 22.068], [0.51, 1.634, 19.515], [9.531, 10.537, 19.994], [2.488, 9.067, 23.598], [7.742, 7.921, 23.177], [7.742, 1.416, 21.587], [4.242, 1.416, 21.585], [2.493, 5.254, 22.075], [5.993, 9.069, 23.604], [9.493, 6.627, 23.545], [2.33, 9.79, 15.923], [6.341, 2.368, 18.581], [1.031, 8.556, 18.753], [2.464, 9.858, 17.85], [9.714, 9.485, 18.149], [2.568, 4.503, 18.173], [4.074, 11.136, 17.672], [7.746, 4.142, 21.78], [4.243, 6.667, 21.59], [0.746, 6.658, 21.592], [2.591, 4.2, 16.189], [0.744, 4.133, 21.783], [4.242, 7.918, 23.176], [5.99, 1.378, 23.542], [2.492, 10.503, 22.066], [5.281, 6.982, 14.86], [0.742, 9.382, 21.773], [2.495, 6.625, 23.546], [5.994, 5.258, 22.071], [4.351, 5.758, 17.652], [4.396, 1.468, 19.417], [6.27, 7.703, 19.231], [5.992, 10.506, 22.072], [9.496, 5.256, 22.074], [7.752, 6.341, 19.431], [0.633, 11.013, 17.82], [9.146, 7.674, 18.815], [0.887, 5.45, 15.595], [2.469, 6.365, 14.812], [2.491, 3.815, 23.603], [9.995, 6.75, 15.072], [4.243, 4.141, 21.786], [9.546, 5.481, 20.01], [2.485, 5.839, 19.812], [4.469, 6.893, 19.431], [5.942, 5.266, 19.912], [9.492, 1.375, 23.54], [4.244, 9.389, 21.787], [0.742, 1.408, 21.588], [9.283, 2.562, 19.283], [8.071, 10.631, 17.864], [7.742, 6.668, 21.592], [10.42, 3.758, 15.086], [5.825, 4.166, 17.95], [9.493, 3.817, 23.6], [5.991, 6.627, 23.544], [3.726, 8.409, 18.489], [7.743, 2.672, 23.169], [0.537, 6.726, 19.383], [7.742, 9.389, 21.786], [2.491, 1.373, 23.539], [4.242, 2.668, 23.171], [7.798, 1.302, 19.435], [2.531, 11.003, 19.846], [1.442, 3.176, 18.907], [8.732, 9.98, 11.655], [9.77, 3.443, 13.013], [9.66, 9.095, 16.227], [4.797, 1.994, 10.202], [5.955, 10.76, 19.974], [2.974, 8.775, 13.707], [4.579, 1.591, 14.408], [9.976, 9.094, 13.683], [8.83, 4.251, 16.425], [7.744, 2.861, 9.76], [6.194, 8.256, 12.669], [0.92, 5.79, 17.615], [0.356, 0.866, 15.057], [10.456, 1.21, 12.263], [5.973, 9.365, 17.345]]}, "run_times": ["melt and quench of 2 cells with the learned potential PET-MAD, 64 runs (159 atoms): 2,078 to 5,082 s each on 4 vCPUs (AMD EPYC, Intel Xeon).", "r²SCAN relaxation, 126 runs (159 atoms): 127 to 819 s each on 16 vCPUs (AMD EPYC, Intel Xeon).", "HSE06 single point, 4 runs (159 atoms): 568 to 1,014 s each on 16 vCPUs (AMD EPYC, Intel Xeon)."]}